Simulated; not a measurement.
{"reaction": "[GeF(OH)₃(H₂O)] + HF ⇌ [GeF₂(OH)₂(H₂O)₂]", "what": "Exchange of hydroxide, oxide or water for HF, to give Ge(IV) with 2 × fluoride, at a net charge of 0", "ligand": {"name": "fluoride", "as_a_neutral_molecule": "HF", "SMILES_without_its_movable_protons,_and_with_its_donors_numbered": "[F-:1]"}, "about": "An equilibrium in water at 25 °C and infinite dilution, of the sort that decides what wet etches, cleans and polishes dissolve and keep in solution. A complex here has one central atom, and is given in its lowest form found, with whatever number of bound waters that has. Ions and ligands are crossed to fill series, so many of these species would really precipitate, polymerise or react further, or form too slowly to be seen, and none of that is considered.", "series": ["Exchange of hydroxide, oxide or water for HF, to give M(IV) with 2 × fluoride, at a net charge of 0", "Exchange of hydroxide, oxide or water for L, with a charge of 0, to give Ge(IV) with 2 × L, at a net charge of 0", "Exchange of hydroxide, oxide or water for HF, to give Ge(IV) with n × fluoride, at a net charge of 0", "Exchange of hydroxide, oxide or water for HF, to give Ge(IV) with 2 × fluoride, at a net charge of q"], "method": {"solvent": "There are two models of the water, both inside a continuum. The fuller one gives each solute 12 explicit outer waters, beyond any that are bound to its centre. The other has no outer waters. The continuum has no hydrogen bonds, and hydrates small or highly charged ions too weakly, so without outer waters a reaction that neutralises charge is often too favourable by many powers of ten.", "structures": "The learned potential OrbMol-v2, with a cheap continuum and corrections from DFT, searched the number of bound waters, the donors, the protons' places, the shape and the conformation. The lowest forms were then relaxed in B3LYP-D4 by PySCF, in C-PCM water with SMD's radii, with def2-SVP on H to F, def2-TZVP on heavier atoms (less the main groups' f functions), and diffuse functions on N, chalcogens and halogens. They were ranked by their free energy in ωB97M-V, the main method, less 8 kJ/mol for each bound water, which is our estimate of its gain from outer waters. The lowest was given outer waters, as were any close second and any likely form with one or two more bound waters, which may last only among outer ones. The lowest of those was then taken, by that method and the potential's vibrations, or by DFT's own where those were in doubt. It's used in every method. The model with no outer waters uses the form from which that cluster was begun, which needn't be its own lowest. Except under its clusters, a species is described below as it is with no outer waters.", "outer_waters": "The learned potential searched about 250 arrangements of the outer waters on that form, and B3LYP-D4 relaxed the whole of the likeliest cluster in which the solute keeps its protons and ligands. Its vibrations are from one-sided differences of DFT's forces, less the potential's estimate of their anharmonic error. A solute X has the chemical potential of X(H₂O)₁₂, less that of (H₂O)₁₂ at a twelfth of the liquid's concentration. One minimum so stands for the liquid's many arrangements. Bound waters may come off as it relaxes, which leaves more than 12 outer ones, and those further ones are subtracted at water's own chemical potential. The solute's conformation isn't searched again among the waters, so it may keep an inner hydrogen bond that they would really open. A free ligand, or an ion with only water's ligands, usually has the mean of two or three independent searches. Any CCSD(T) value with outer waters is ωB97M-V's, plus what CCSD(T) changes in the reaction without them, in which each proton is for this counted as H₃O⁺ less H₂O. There is none if a species has another form among the waters.", "free_energies": "All methods share the terms for nuclear motion: a rigid rotor with B3LYP-D4's unscaled harmonic vibrations, from differences of its forces, with Grimme's free-rotor entropy for modes under about 100 cm⁻¹. Small imaginary wavenumbers, which waters' nearly free turns often give, count as real. The terms include the spin's multiplicity and the symmetry number, which for a complex and its clusters is that of its donors on the nearest ideal polyhedron, halved if it's chiral and its ligand isn't. A linear complex has the whole molecule's, if that is larger. Other forms, conformers and orbital degeneracy aren't counted. Solutes are at 1 mol/L, and water is the pure liquid.", "energies": "Final energies are single points by PySCF, in the def2-TZVPD basis with density fitting, in SMD's continuum of water at 25 °C, with SMD18's radii for Br and I and at least 2 Å for each metal. Elements past Kr have def2's scalar-relativistic core potentials, and there is no other relativity, no spin–orbit coupling and no counterpoise correction. The second continuum is C-PCM, with 1.2 times the van der Waals radii (1.32 Å for H, and at least 2.4 Å for metals) and no surface tensions. The values in a vacuum are on the same structures. There most ions with two or more negative charges don't bind their last electrons, which only the basis holds in. CCSD(T) is a composite estimate of its basis limit in a vacuum, with ωB97M-V's solvation energy added: Hartree–Fock in quadruple zeta, MP2's correlation extrapolated from triple and quadruple zeta (both by PySCF), and Psi4's DLPNO-CCSD(T) less its local MP2 in triple zeta, with its normal cut-offs, but for a tight one on pairs and looser ones on triples. The bases are jun-cc-pV(n+d)Z for H, B to F and Al to Cl, cc-pwCVnZ for the d block, and aug-cc-pwCVnZ less its highest diffuse shell for the heavier p block, with core potentials from Cu on. The d block's outer cores and the heavier p block's d shells are correlated, and other cores are frozen. On 14 small reactions of ours, the local approximation was 0.014 eV (0.6% of their mean size) from canonical CCSD(T) on average, and at most 0.04 eV (3%), and bound every complex a little too weakly.", "water": "With outer waters, a water molecule's chemical potential is the step from (H₂O)₁₂ to (H₂O)₁₃, by the means of about 16 searches of each. Without them, it's that of one molecule in the continuum, at 55.34 mol/L.", "properties": "Charges, spins and Wiberg's bond orders are of ωB97M-V's orbitals in SMD, in intrinsic atomic orbitals that are built on the free atoms' Hartree–Fock orbitals. The frontier levels are that calculation's too, where the lowest empty one is often a diffuse state, and the dipole is about the centre of mass.", "tests": "Of 464 species that were searched again with twice the starts, 13 came out over 14 kJ/mol lower with outer waters, which is 2.5 powers of ten in a constant, and 13 as much higher. The largest fall was 25 kJ/mol. Of 925 searches of outer waters on ions that had several, 1 ended over 25 kJ/mol above their middle one, or the lower of two. Such a stray is left out, but wouldn't be noticed in a complex with a ligand, which nearly always has only one. In 189 reactions with no outer waters, ωB97M-V/def2-QZVPPD was 2.9 kJ/mol from the main method on average (4.2% of their free energies' mean size). In 189 reactions with no outer waters, ωB97M-V by Psi4 was 0.9 kJ/mol from the main method on average (1.3% of their free energies' mean size).", "runs": "The runs below include those on rival forms, whose warnings needn't apply to the forms that are used."}, "free_energy's_parts_kJ_per_mol": {"ωB97M-V energy in a vacuum": -5.0, "ωB97M-V SMD solvation": -39.9, "B3LYP-D4 nuclear motion, with spin and symmetry": 40.5, "total with no outer waters": -4.4, "ωB97M-V change to the model with outer waters": -2.6, "total with 12 outer waters": -7.1}, "species": [{"species": "[GeF(OH)₃(H₂O)]", "spin": "singlet", "coordination_number": 5, "shape": "trigonal bipyramidal", "opposite_each_other": ["F and H₂O"], "bonds_to_the_centre": [{"donor": "F", "B3LYP-D4_lengths_Å": [1.814], "ωB97M-V_bond_orders": [0.54]}, {"donor": "OH", "B3LYP-D4_lengths_Å": [1.78, 1.784, 1.784], "ωB97M-V_bond_orders": [0.76, 0.75, 0.75]}, {"donor": "H₂O", "B3LYP-D4_lengths_Å": [2.15], "ωB97M-V_bond_orders": [0.29]}], "ωB97M-V_charges_e": {"Ge": 1.8, "F": -0.62, "OH, on average": -0.46, "H₂O": 0.2}, "most_positive_proton": {"on": "O", "ωB97M-V_charge_e": 0.445, "B3LYP-D4_bond_length_Å": 0.973}, "ωB97M-V_levels_eV": {"highest filled": -11.513, "lowest empty": 0.501}, "ωB97M-V_dipole_D": 6.51, "ωB97M-V_SMD_solvation_energy_kJ_per_mol": -95.8, "CCSD_T1_diagnostic": 0.0126, "B3LYP-D4_zero_point_energy_kJ_per_mol": 177.9, "symmetry_number": 3, "searched": {"relaxations by the learned potential": 264, "constitutions ranked by DFT": 5, "forms that DFT began to relax": 9}, "other_forms": [{"form": "[GeF(OH)₃]", "spin": "singlet", "shape": "tetrahedral", "donors": {"F": 1, "OH": 3}}], "forms_compared_with_outer_waters": {"about": "Each is from its own search, and as DFT left it. Their free energies are by ωB97M-V and the learned potential's vibrations, and are unsure by about 10 kJ/mol. ", "forms": [{"form": "[GeF(OH)₃(H₂O)]", "spin": "singlet", "shape": "trigonal bipyramidal", "donors": {"F": 1, "OH": 3, "H₂O": 1}, "free_energy_kJ_per_mol": 0}, {"form": "[GeF(OH)₃(H₂O)₂]", "spin": "singlet", "shape": "octahedral", "donors": {"F": 1, "OH": 3, "H₂O": 2}, "free_energy_kJ_per_mol": 15}, {"form": "[GeF(OH)₃]", "spin": "singlet", "shape": "tetrahedral", "donors": {"F": 1, "OH": 3}, "free_energy_kJ_per_mol": 16}]}, "its_clusters_with_outer_waters": [{"hydrogen_bonds_given_to_the_outer_waters": 5, "hydrogen_bonds_taken_from_them": 5, "ωB97M-V_charge_on_them_e": 0.13, "B3LYP-D4_bonds_to_the_centre_Å": {"F": [1.849], "OH": [1.787, 1.788, 1.795], "H₂O": [2.015]}, "ωB97M-V_chemical_potential_less_that_with_no_outer_waters_kJ_per_mol": -3.9}]}, {"species": "HF", "spin": "singlet", "most_positive_proton": {"on": "F", "ωB97M-V_charge_e": 0.511, "B3LYP-D4_bond_length_Å": 0.936}, "ωB97M-V_most_negative_donor's_charge_e": -0.51, "ωB97M-V_levels_eV": {"highest filled": -14.327, "lowest empty": 2.126}, "ωB97M-V_dipole_D": 2.17, "ωB97M-V_SMD_solvation_energy_kJ_per_mol": -17.9, "CCSD_T1_diagnostic": 0.01, "B3LYP-D4_zero_point_energy_kJ_per_mol": 23.4, "symmetry_number": 1, "searched": {"relaxations by the learned potential": 88, "constitutions ranked by DFT": 1, "forms that DFT began to relax": 1}, "its_clusters_with_outer_waters": [{"hydrogen_bonds_given_to_the_outer_waters": 1, "hydrogen_bonds_taken_from_them": 2, "ωB97M-V_charge_on_them_e": 0.17, "ωB97M-V_chemical_potential_less_that_with_no_outer_waters_kJ_per_mol": -12.1}, {"hydrogen_bonds_given_to_the_outer_waters": 1, "hydrogen_bonds_taken_from_them": 1, "ωB97M-V_charge_on_them_e": 0.16, "ωB97M-V_chemical_potential_less_that_with_no_outer_waters_kJ_per_mol": -9.1}, {"hydrogen_bonds_given_to_the_outer_waters": 1, "hydrogen_bonds_taken_from_them": 2, "ωB97M-V_charge_on_them_e": 0.17, "ωB97M-V_chemical_potential_less_that_with_no_outer_waters_kJ_per_mol": -8.6}]}, {"species": "[GeF₂(OH)₂(H₂O)₂]", "spin": "singlet", "coordination_number": 6, "shape": "octahedral", "opposite_each_other": ["F and H₂O", "F and H₂O", "OH and OH"], "bonds_to_the_centre": [{"donor": "F", "B3LYP-D4_lengths_Å": [1.814, 1.814], "ωB97M-V_bond_orders": [0.54, 0.54]}, {"donor": "OH", "B3LYP-D4_lengths_Å": [1.814, 1.814], "ωB97M-V_bond_orders": [0.7, 0.7]}, {"donor": "H₂O", "B3LYP-D4_lengths_Å": [2.102, 2.103], "ωB97M-V_bond_orders": [0.32, 0.32]}], "ωB97M-V_charges_e": {"Ge": 1.79, "F, on average": -0.62, "OH, on average": -0.49, "H₂O, on average": 0.22}, "most_positive_proton": {"on": "O", "ωB97M-V_charge_e": 0.445, "B3LYP-D4_bond_length_Å": 0.973}, "ωB97M-V_levels_eV": {"highest filled": -11.369, "lowest empty": 0.485}, "ωB97M-V_dipole_D": 11.53, "ωB97M-V_SMD_solvation_energy_kJ_per_mol": -153.7, "CCSD_T1_diagnostic": 0.0126, "B3LYP-D4_zero_point_energy_kJ_per_mol": 213.5, "symmetry_number": 2, "searched": {"relaxations by the learned potential": 264, "constitutions ranked by DFT": 10, "forms that DFT began to relax": 8}, "other_forms": [{"form": "[GeF₂(OH)₂(H₂O)]", "spin": "singlet", "shape": "trigonal bipyramidal", "donors": {"F": 2, "OH": 2, "H₂O": 1}}, {"form": "[GeF₂(OH)₂]", "spin": "singlet", "shape": "tetrahedral", "donors": {"F": 2, "OH": 2}}], "B3LYP-D4_harmonic_wavenumbers_cm⁻¹": "71 137 147 157 172 187 207 235 235 243 258 281 289 316 322 484 509 551 555 609 673 687 716 953 955 1558 1559 3719 3723 3792 3793 3798 3799", "B3LYP-D4_atoms_Å": "Ge 0.000 0.000 0.000; F 0.840 -0.771 -1.411; F -0.899 -1.501 0.481; O -1.329 0.740 -0.989; O 1.343 -0.226 1.199; O -0.995 1.029 1.540; O 1.068 1.769 -0.391; H -1.230 0.465 -1.913; H 1.226 -1.075 1.653; H -1.574 1.753 1.243; H -0.403 1.400 2.217; H 1.690 2.034 0.309; H 0.507 2.542 -0.578", "forms_compared_with_outer_waters": {"about": "Each is from its own search, and as DFT left it. Their free energies are by ωB97M-V and the learned potential's vibrations, and are unsure by about 10 kJ/mol. ", "forms": [{"form": "[GeF₂(OH)₂(H₂O)₂]", "spin": "singlet", "shape": "octahedral", "donors": {"F": 2, "OH": 2, "H₂O": 2}, "free_energy_kJ_per_mol": 0}, {"form": "[GeF₂(OH)₂(H₂O)]", "spin": "singlet", "shape": "trigonal bipyramidal", "donors": {"F": 2, "OH": 2, "H₂O": 1}, "free_energy_kJ_per_mol": 10}]}, "its_clusters_with_outer_waters": [{"hydrogen_bonds_given_to_the_outer_waters": 5, "hydrogen_bonds_taken_from_them": 5, "ωB97M-V_charge_on_them_e": 0.15, "B3LYP-D4_bonds_to_the_centre_Å": {"F": [1.856, 1.856], "OH": [1.834, 1.841], "H₂O": [1.963, 1.979]}, "ωB97M-V_chemical_potential_less_that_with_no_outer_waters_kJ_per_mol": -16.5}], "the_first_cluster's_B3LYP-D4_atoms_Å": "Ge 0.000 0.000 0.000; F 0.781 -0.993 -1.360; F -0.942 -1.497 0.565; O -1.362 0.515 -1.115; O 1.367 -0.371 1.177; O -0.857 1.062 1.411; O 1.076 1.566 -0.551; H -1.409 -0.094 -1.867; H 1.525 -1.336 1.249; H -1.534 1.820 1.220; H -0.263 1.322 2.159; H 1.596 2.045 0.174; H 0.663 2.287 -1.106; O 2.612 -2.892 1.083; H 2.891 -3.315 1.909; H 3.356 -2.311 0.839; O -4.702 1.150 1.441; H -4.308 0.260 1.261; H -4.982 1.119 2.368; O -2.374 2.969 -1.682; H -2.067 2.038 -1.550; H -1.526 3.441 -1.826; O 1.168 5.190 0.285; H 1.816 5.894 0.134; H 1.673 4.456 0.712; O 3.291 -0.663 -2.331; H 3.324 0.140 -2.872; H 2.351 -0.747 -2.059; O 4.948 2.153 0.980; H 4.699 1.237 0.687; H 5.376 2.560 0.211; O 4.007 -0.312 0.332; H 3.894 -0.406 -0.643; H 3.082 -0.183 0.648; O 2.365 2.934 1.274; H 2.060 2.532 2.117; H 3.333 2.728 1.199; O 0.268 3.773 -1.830; H 0.613 4.396 -1.137; H 0.758 3.973 -2.643; O -3.640 -1.307 0.830; H -2.662 -1.368 0.755; H -3.886 -1.990 1.472; O -2.612 2.864 1.041; H -2.600 3.039 0.066; H -3.421 2.314 1.194; O 1.173 1.371 3.186; H 1.408 0.564 2.661; H 1.183 1.119 4.121"}], "run_times": ["a search by a learned potential (OrbMol-v2, with a cheap continuum), with single points by B3LYP-D4 in C-PCM water in PySCF, 4 runs (2 to 14 atoms): 18 to 107 s each on 8 vCPUs (AMD EPYC).", "relaxation of the likeliest forms by B3LYP-D4 in C-PCM water, in PySCF, 4 runs (13 to 14 atoms): 73 to 201 s each on 8 vCPUs (AMD EPYC, Intel Xeon).", "a search by a learned potential (OrbMol-v2, with a cheap continuum), with single points and forces by B3LYP-D4 in C-PCM water in PySCF, 2 runs (13 to 14 atoms): 104 to 139 s each on 8 vCPUs (Intel Xeon).", "relaxation of the likeliest forms by B3LYP-D4 in C-PCM water, in PySCF, 2 runs (2 to 3 atoms): 16 to 17 s each on 4 vCPUs (AMD EPYC).", "vibrations by B3LYP-D4 in C-PCM water, in PySCF, 6 runs (2 to 11 atoms): 5 to 236 s each on 4 vCPUs (AMD EPYC).", "def2-TZVPD single points in PySCF, in four functionals in SMD water, and in ωB97M-V also in C-PCM and a vacuum, 15 runs (2 to 13 atoms): 9 to 210 s each on 4 vCPUs (AMD EPYC, Intel Xeon).", "a search for forms with more bound waters by a learned potential (OrbMol-v2, with a cheap continuum), with single points by B3LYP-D4 in C-PCM water in PySCF (14 atoms): 29 s on 8 vCPUs (Intel Xeon).", "a search of outer waters by a learned potential (OrbMol-v2, with a cheap continuum), 8 runs (38 to 50 atoms): 374 to 1,058 s each on 32 vCPUs (AMD EPYC, Intel Xeon).", "relaxation with outer waters by B3LYP-D4 in C-PCM water, in PySCF, 8 runs (38 to 50 atoms): 313 to 1,121 s each on 16 vCPUs (AMD EPYC, Intel Xeon).", "def2-TZVPD single points in PySCF, in three functionals in SMD water, 5 runs (44 to 50 atoms): 700 to 1,012 s each on 16 vCPUs (AMD EPYC).", "vibrations with outer waters by B3LYP-D4 in C-PCM water, in PySCF, 7 runs (38 to 49 atoms): 856 to 1,379 s each on 32 vCPUs (AMD EPYC, Intel Xeon).", "def2-TZVPD single points in PySCF, in three functionals in SMD water, 3 runs (38 atoms): 551 to 857 s each on 8 vCPUs (AMD EPYC, Intel Xeon).", "vibrations by B3LYP-D4 in C-PCM water, in PySCF (13 atoms): 135 s on 16 vCPUs (Intel Xeon)."]}